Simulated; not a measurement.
{"formula": "V5Ru6Ir", "space_group": "Immm", "property": "magnetic ground state among collinear orders", "method": {"name": "r²SCAN", "program": "dft", "known_error": "On metals of V to Ni other than oxides and halides in our tests, it told rightly whether a magnet has a net moment or is an antiferromagnet in 82 of 96, made strong magnets' net moments 14% too large on average, and gave moments to 13 of 22 that have no magnetic order. Its competing phases and elements may have used any of our builds. Put on one zero, their energies agreed within 0.13 meV per atom in nine of ten, but about one magnetic run in fifty ended in another state."}, "notes": ["The values leave out spin–orbit coupling."], "values": {"magnetic_order": "none", "kind_of_order_is_decided_in_this_method": true, "net_moment_μB_per_formula_unit": 0.0}, "structure": {"cell": {"a": 4.046, "b": 6.618, "c": 12.105}, "sites": [["V", "2a", 0, 0, 0], ["V", "4i", 0, 0, 0.3586], ["V", "4j", 0.5, 0, 0.1867], ["Ru", "4h", 0, 0.2848, 0.5], ["Ru", "8l", 0, 0.227, 0.1686], ["Ir", "2d", 0.5, 0, 0.5]], "relaxed_in": "r²SCAN", "starting_structure": "a calculated one from the Alexandria database"}, "ground_state": {"method": "r²SCAN", "program": "dft", "energy_above_hull_meV_per_atom": 60}, "notes_on_the_results": {"notes": ["No lower state came from starting with parallel or opposed spins."]}}